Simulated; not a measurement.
{"formula": "Hf2Pd2In", "space_group": "P4/mbm", "property": "optical response and colour of a metal", "method": {"name": "r²SCAN", "program": "dft", "known_error": "In our tests on 21 metals, its reflectance near 633 nm missed the measured one by 4 percentage points in the median, but by 19 to 28 in copper, TiN and AuAl₂, and in an earlier test by 38 in VN."}, "notes": ["The spectrum is that of independent particles, without local fields or spin–orbit coupling. The free electrons' damping isn't calculated, but taken as 0.1 eV. The transitions between bands are smeared by 0.1 eV, and their lifetimes, which would smooth peaks and dips, are left out.", "A reflectance is a flat surface's at normal incidence, and the colour is that of its mirror reflection in daylight. They and ε are means over polarisations. The film is free-standing and has that mean ε, and the sunlight is AM1.5G. The sphere is far smaller than the wavelength, and a value for a range is a mean over photon energy.", "The lowest plasmon is taken as the first energy at which ε₁ rises through zero with an ε₂ under 2, or under 5 if that zero is sharp. The strongest peak of energy loss can lie far higher. Over 8 eV ε₁ often grazes zero, so the plasmon can be many eV wide, and another zero could have counted. Its energy hasn't been tested against measurement.", "The remaining notes are on the crystal's structure and ground state.", "A real form can lie above another if it is made at high pressure or temperature. DFT can also misrank two forms, as r²SCAN puts rutile above anatase, and hcp Co above bcc."], "structure": {"cell": {"a": 7.501, "c": 3.365}, "sites": [["Hf", "4g", 0.1667, 0.6667, 0], ["Pd", "4h", 0.3704, 0.8704, 0.5], ["In", "2b", 0, 0, 0.5]], "relaxed_in": "r²SCAN", "starting_structure": "a calculated one from the Materials Project"}, "values": {"unscreened_plasma_energy_of_free_electrons_eV": 3.95, "least_unscreened_plasma_energy_over_polarisations_eV": 2.53, "polarisation_of_plasmon_and_onset": "along c", "lowest_plasmon_eV": 13.66, "interband_onset_eV": null, "reflectance_percent": {"450 nm": 52, "550 nm": 52, "633 nm": 53, "650 nm": 54}, "permittivity_at_633_nm": {"ε1": 3.7, "ε2": 18}, "interband_ε2": {"0.5 eV": 33, "0.75 eV": 35, "1 eV": 26, "1.25 eV": 31, "1.5 eV": 30, "2 eV": 18, "3 eV": 14, "5 eV": 10}, "colour_CIELAB": {"L*": 77, "a*": 1, "b*": 0, "C*": 1}, "sunlight_absorbed_by_an_opaque_piece_percent": 43, "daylight_through_a_10_nm_film_percent": 22, "width_of_hyperbolic_range_eV": 0.0, "absorption_of_a_small_sphere_in_water_um2_per_um3": {"400 to 700 nm": 15, "700 to 1350 nm": 4.3}, "mean_interband_ε2_from_800_to_2500_nm": 31}, "ground_state": {"method": "r²SCAN", "program": "dft", "energy_above_hull_meV_per_atom": 10, "magnetic_order": "none"}, "notes_on_the_results": {"notes": ["The free electrons' plasma energy is 3.95 eV (2.5 across c and 5.8 along c). The plasmon is given for light polarised along c, where the crystal conducts best. That polarisation's ε₁ first rises through zero at 2.38 eV, but with an ε₂ of 9.3 that is too damped to count as a plasmon. The lowest zero that is sharp, or has little loss, is the plasmon at 13.66 eV.", "Up to 8 eV, the mean ε₂ of the transitions between bands has a local peak of 33 at 1.4 eV. For light polarised along c, the ε₂ of the transitions between bands is already over 1 at 0.3 eV, the lowest energy that is looked at, so no onset is given. A clear window, in which it stays under 1 just above the plasmon, is looked for only where the plasmon lies under 5 eV.", "At 633 nm, by axis, ε is 8.7 + 21i across c and −6.2 + 12i along c. Depending on the polarisation, it reflects 50% across c and 58% along c, a contrast of 8 points.", "The absorption of a small sphere of it in water has no strong, clear peak between 0.5 and 5 eV, but rises to 51 μm² per μm³ by 5 eV. The sphere's plasmon needs ε₁ near −3.5 and a small ε₂.", "From 0.41 eV to 2.38 eV, ε₁ is negative for one polarisation and positive for another, and that is the widest of several such stretches. But to count as hyperbolic it has to be larger in size than ε₂ in both, and no such range is 0.05 eV wide. Within that stretch it comes nearest at 0.58 eV, where ε is 24 + 36i across c and −92 + 49i along c.", "The remaining notes are on the crystal's structure and ground state.", "The crystal lies 10 meV per atom above another structure of this formula, one from the Materials Project in space group P4_2/mnm."]}, "run_times": {"this_property": ["r²SCAN single point with independent-particle optics (10 atoms, 288 k-points, 96 empty bands): 36 min on 4 vCPUs (AMD EPYC)."]}}